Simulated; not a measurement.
{"what": "The passage of one Li atom through monolayer 1H-MoS₂ with two S vacancies, one in each face and as close as they can be, at 2% biaxial tension.", "series": ["Metals through monolayer 1H-MoS₂ with two S vacancies, one in each face and as close as they can be, at 2% biaxial tension (the metal changes)", "Li through monolayer 1H-MoS₂ with two S vacancies, one in each face and as close as they can be, under biaxial tension (the strain changes)"], "method": "Plane-wave PAW DFT in our DFT code, with a smooth cutoff about 450 eV, Gaussian smearing of 0.01 eV, a dipole correction and a search for lower electronic states at each minimum and top. Structures, and every value that names no other method, are from r²SCAN+rVV10 on Γ alone, at its own lattice constant. The values of HSE06+rVV10, rev-vdW-DF2, RPBE are single points at those structures, and not their own minima or saddles. HSE06's rVV10 has our DFT code's own fitted damping. RPBE has no dispersion. Each value under energies includes the change that r²SCAN+rVV10 gave on a Γ-centred 3×3 k-mesh. The periodic cell is neutral, with one guest, and the sheet free-standing, with no substrate, metal film or field. Energies are static, with no zero-point or thermal terms, and with collinear spin and no spin–orbit coupling.", "search": "The learned potential PET-MAD-S 1.6 proposed the structures: it dropped the atom on up to ten spots of each face (or of one, where they're alike) and put it at 16 random places in the sheet, all within 2.5 Å of the defect's middle, and relaxed 10 ways through, of which 3 had their minima relaxed in DFT. The minima and tops given here were then relaxed in r²SCAN+rVV10, with every atom free and the cell fixed, the tops by a climbing elastic band. The atom was also dropped into the widest channel in r²SCAN+rVV10 itself. The path is the lowest over all those hops, which may be joined through copies by symmetry. Hops that looked far lower than the highest weren't climbed. No path was tried on which the atom stays behind in place of one of the sheet's, so a lower route may exist. The landings and the path were chosen on the coarser k-mesh. In choosing the deepest minimum, two more within 0.15 eV of the lowest were also compared on the finer one.", "lab_check": "The barriers are unchecked, as we found no measured one for a metal's passage through a known opening. Against related measurements, mostly on supported sheets or bulk crystals, r²SCAN+rVV10 missed two of our marks. Taking a top under the free atom's energy plus 0.3 eV as passable, it gave 4 of 5 reported outcomes (3 of them inferred with DFT's help), but not the only one that was blocked, Au at bilayer silica. For K on graphene it gave a binding 46% (0.46 eV) stronger, and a height just over 7% lower, than those on graphite, against marks of 25% and 7%. It met our marks on 6 bond lengths in graphene's holes (1.2% off on average; 4 are EXAFS fits of N-doped carbon powders) and on adatoms' sites and magnetism (5 of 6 right, but not Co's site).", "known_errors": "The search can miss a lower path or minimum. A second one, with other random starts and twice the effort, moved 5 of 58 random cases' barriers by over 0.1 eV: one down by 0.4 eV (53%), and four up by 8 to 14%. Another learned potential led DFT to a barrier over 0.1 eV lower in 2 of 27 (by 4 to 5%), and to such a deeper minimum in 1 of 28 (by 7% of its binding). Cells about twice as large moved 10 barriers by 0.05 eV on average (1.5% of their mean, but 45% of the smallest), and their binding energies by up to 7%, though the cases that depend most on the k-mesh weren't among them. In 4 cases VASP, on the same structures, differed by up to 0.02 eV in the barrier (at most 8%) and up to 0.13 eV in the binding energy (29% of that one).", "definitions": "A minimum counts if the guest has pulled none of the sheet's atoms from its place and lies within 3.3 Å of the defect's axis, or else only where no other was found. A landing is the lowest such one that an atom dropped from that side relaxed into, which can lie within the sheet, or at which the proposed paths stopped at over 2.1 Å from the middle on that side, if the way from there has the same top. A barrier is the path's top over that landing, so it leaves out the energy to get away again afterwards. The binding energy is the free atom's and the empty sheet's, less that of the deepest minimum that counts, which needn't lie on the path. A height is over the sheet's middle plane, as that lies about the atom. The solid metal is bcc Li.", "empty_sheet": {"cell": "Mo27S52", "unstrained_lattice_constant_A": 3.172, "faces_are_alike": true, "widest_straight_channel_radius_to_the_nuclei_A": 1.77, "cell_moment_muB": {"r²SCAN+rVV10": 0.0, "HSE06+rVV10": 0.0, "rev-vdW-DF2": 0.0, "RPBE": 0.0}, "highest_filled_and_lowest_empty_level_from_the_upper_vacuum_eV": {"r²SCAN+rVV10": [-5.95, -5.02], "HSE06+rVV10": [-6.26, -4.85]}, "about": "This is the lowest form that was found from starts near the plain cut. One whose atoms have hopped to other sites could be lower.", "largest_move_as_the_opening_relaxed_A": 0.18}, "free_atom_moment_muB": {"r²SCAN+rVV10": 1.0, "HSE06+rVV10": 1.0, "rev-vdW-DF2": 1.0, "RPBE": 1.0}, "energies": {"barrier_from_above_eV": {"r²SCAN+rVV10": 4.14, "HSE06+rVV10": 4.03, "rev-vdW-DF2": 4.05, "RPBE": 4.11}, "binding_energy_eV": {"r²SCAN+rVV10": 2.81, "HSE06+rVV10": 2.97, "rev-vdW-DF2": 2.57, "RPBE": 2.32}, "top_over_the_free_atom_eV": {"r²SCAN+rVV10": 1.33, "HSE06+rVV10": 1.06, "rev-vdW-DF2": 1.47, "RPBE": 1.78}, "deepest_minimum_over_the_solid_metal_eV": {"r²SCAN+rVV10": -1.18}, "top_over_the_solid_metal_eV": {"r²SCAN+rVV10": 2.95}, "deepest_minimum_over_an_adatom_on_the_perfect_sheet_eV": {"r²SCAN+rVV10": -0.58, "HSE06+rVV10": -0.68, "rev-vdW-DF2": -0.54, "RPBE": -0.61}, "top_over_an_adatom_on_the_perfect_sheet_eV": {"r²SCAN+rVV10": 3.56, "HSE06+rVV10": 3.35, "rev-vdW-DF2": 3.5, "RPBE": 3.5}}, "agreement": {"barrier_from_above": "The 4 functionals span 0.11 eV (3% of r²SCAN+rVV10's value), and agree on the sign.", "binding_energy": "The 4 functionals span 0.65 eV (23% of r²SCAN+rVV10's value), and agree on the sign.", "top_over_the_free_atom": "The 4 functionals span 0.72 eV (54% of r²SCAN+rVV10's value), and agree on the sign."}, "rates": {"about": "log₁₀ of the passages a second of an atom at the upper landing, by Arrhenius's law with an assumed, and not calculated, attempt frequency of 10¹³ per second. It leaves out getting away on the far side, and the atom's leaving by easier ways.", "at_100_C": {"r²SCAN+rVV10": -42.9, "HSE06+rVV10": -41.4, "rev-vdW-DF2": -41.7, "RPBE": -42.5, "spread_in_decades": 1.5}, "at_400_C": {"r²SCAN+rVV10": -18.0, "HSE06+rVV10": -17.2, "rev-vdW-DF2": -17.3, "RPBE": -17.8, "spread_in_decades": 0.8}}, "landing_from_above": {"height_A": 2.52, "nearest_neighbours_A": {"S": [2.54, 2.54], "Mo": [2.98, 2.98]}, "guest_hirshfeld_moment_muB": 0.01, "guest_bader_charge_e": 0.92, "largest_move_of_a_sheet_atom_A": 0.1, "cell_moment_muB": {"r²SCAN+rVV10": 1.0, "HSE06+rVV10": 1.0, "rev-vdW-DF2": 1.0, "RPBE": 1.0}, "highest_filled_and_lowest_empty_level_from_the_upper_vacuum_eV": {"r²SCAN+rVV10": [-5.15, -4.52], "HSE06+rVV10": [-5.6, -4.39]}}, "top_of_the_path": {"height_A": 0.0, "nearest_neighbours_A": {"Mo": [2.21, 2.21, 2.23], "S": [2.32, 2.32, 2.38, 2.38, 2.5, 2.5]}, "guest_hirshfeld_moment_muB": 0.0, "guest_bader_charge_e": 0.81, "largest_move_of_a_sheet_atom_A": 0.38, "cell_moment_muB": {"r²SCAN+rVV10": 1.0, "HSE06+rVV10": 1.0, "rev-vdW-DF2": 1.0, "RPBE": 1.0}, "highest_filled_and_lowest_empty_level_from_the_upper_vacuum_eV": {"r²SCAN+rVV10": [-5.66, -5.31], "HSE06+rVV10": [-6.04, -5.16]}, "energy_of_bending_the_sheet_alone_eV": 2.14}, "path": {"about": "From above to below, in r²SCAN+rVV10, without the finer mesh. Energies count from the landing from above, and the images' include the smearing's entropy.", "steps": [{"minimum_eV": 0.0, "height_A": 2.52, "nearest_neighbours_A": {"S": [2.54, 2.54], "Mo": [2.98, 2.98]}}, {"hop": "not climbed, as it looked far lower than the highest"}, {"minimum_eV": 0.03, "height_A": 2.6, "nearest_neighbours_A": {"S": [2.6, 2.64], "Mo": [2.78]}}, {"hop": "not climbed, as it looked far lower than the highest"}, {"minimum_eV": 0.13, "height_A": 3.03, "nearest_neighbours_A": {"S": [2.4, 2.42, 2.42]}}, {"hop": "climbed", "top_eV": 4.14, "images_height_A": [3.03, 1.95, 1.07, 0.0, -1.17, -2.39, -3.19, -3.1, -2.6], "images_eV": [0.13, 1.21, 3.11, 4.14, 2.88, 0.54, 0.23, 0.18, 0.03], "images_cell_moment_muB": [1.0, 1.0, 1.0, 1.0, 1.0, 1.0, 1.0, 1.0, 1.0]}, {"minimum_eV": 0.03, "height_A": -2.6, "nearest_neighbours_A": {"S": [2.6, 2.64], "Mo": [2.78]}}, {"hop": "not climbed, as it looked far lower than the highest"}, {"minimum_eV": 0.0, "height_A": -2.52, "nearest_neighbours_A": {"S": [2.54, 2.54], "Mo": [2.98, 2.98]}}], "crosses_this_far_from_the_axis_A": 3.5, "higher_paths_tops_eV": [4.21]}, "structures": {"about": "Cartesian positions in Å, from r²SCAN+rVV10, of the guest and of 24 of the sheet's atoms about its way.", "cell": [[14.561, 8.407, 0.0], [-14.561, 8.407, 0.0], [0.0, 0.0, 17.0]], "empty": ["Mo 1.47 0.85 0.00", "S 3.11 0.02 1.53", "S 3.11 0.02 -1.53", "S -4.84 2.80 1.53", "S -4.84 2.80 -1.54", "Mo -1.47 0.85 0.00", "Mo -3.22 3.69 0.00", "S -1.57 2.69 1.53", "S -1.57 2.69 -1.53", "Mo 0.00 3.67 0.00", "S 1.57 2.69 1.53", "S 1.57 2.69 -1.53", "S 0.00 5.56 1.53", "S 0.00 5.56 -1.53", "Mo -3.17 -1.83 0.00", "S -1.54 -2.71 1.53", "S -1.54 -2.71 -1.53", "Mo 0.00 -1.69 0.00", "S 1.54 -2.71 1.53", "S 1.54 -2.71 -1.53", "S -4.82 -2.78 -1.53", "Mo -4.81 0.94 0.00", "S -3.11 0.02 1.53", "S -3.11 0.02 -1.53"], "landing_from_above": ["Li 0.00 0.94 2.51", "Mo 1.55 0.80 -0.03", "S 3.16 0.01 1.53", "S 3.18 -0.01 -1.56", "S -4.85 2.79 1.53", "S -4.85 2.80 -1.53", "Mo -1.55 0.80 -0.03", "Mo -3.23 3.69 0.00", "S -1.58 2.67 1.52", "S -1.58 2.70 -1.53", "Mo 0.00 3.68 0.00", "S 1.58 2.67 1.52", "S 1.58 2.70 -1.53", "S 0.00 5.57 1.53", "S 0.00 5.57 -1.53", "Mo -3.21 -1.84 0.00", "S -1.55 -2.69 1.54", "S -1.54 -2.69 -1.53", "Mo 0.00 -1.65 0.01", "S 1.55 -2.69 1.54", "S 1.54 -2.69 -1.53", "S -4.84 -2.79 -1.53", "Mo -4.84 0.93 -0.01", "S -3.16 0.01 1.53", "S -3.18 -0.01 -1.56"], "top_of_the_path": ["Li -3.05 1.78 0.00", "Mo 1.53 0.91 0.00", "S 3.15 0.02 1.53", "S 3.15 0.02 -1.53", "S -4.80 2.77 1.48", "S -4.80 2.77 -1.48", "Mo -1.21 0.56 0.00", "Mo -3.16 3.99 0.00", "S -1.52 2.69 1.50", "S -1.52 2.69 -1.50", "Mo 0.06 3.71 0.00", "S 1.62 2.74 1.54", "S 1.62 2.74 -1.54", "S 0.01 5.60 1.53", "S 0.01 5.60 -1.53", "Mo -3.21 -1.92 0.00", "S -1.57 -2.77 1.55", "S -1.57 -2.77 -1.55", "Mo -0.06 -1.75 0.00", "S 1.55 -2.71 1.53", "S 1.55 -2.71 -1.53", "S -4.85 -2.82 -1.54", "Mo -5.03 0.76 0.00", "S -3.07 -0.06 1.52", "S -3.07 -0.05 -1.52"]}, "notes_on_the_results": {"doubts": ["The path crosses the sheet about 3.5 Å from the defect's middle, and so beside the opening."]}, "run_times": ["relaxation with r²SCAN+rVV10 in our DFT code (3 atoms): 6 s on 8 vCPUs (AMD EPYC).", "starting structures, relaxed by the learned potential PET-MAD-S 1.6 (79 atoms): 62 s on 4 vCPUs (AMD EPYC).", "r²SCAN+rVV10 relaxations in our DFT code, with searches for lower electronic states, 20 runs (79 to 80 atoms): 149 to 525 s each on 16 vCPUs (AMD EPYC, Intel Xeon).", "a search for resting places and paths, by the learned potential PET-MAD-S 1.6 (80 atoms): 1,165 s on 8 vCPUs (AMD EPYC).", "r²SCAN+rVV10 climbing elastic band in our DFT code, with a search for lower electronic states at its top, 4 runs (80 atoms): 1,814 to 2,759 s each on 16 vCPUs (AMD EPYC, Intel Xeon).", "single points in our DFT code, with searches for lower electronic states, by r²SCAN+rVV10, rev-vdW-DF2, RPBE, 6 runs (1 to 80 atoms): 48 to 1,884 s each on 16 vCPUs (AMD EPYC, AMD EPYC 9755, Intel Xeon, Intel Xeon Platinum 8488C).", "HSE06+rVV10 single point in our DFT code, started from r²SCAN+rVV10's, with searches for lower electronic states, 2 runs (80 atoms): 40 to 53 s each on one H100.", "single points in our DFT code, with searches for lower electronic states, by r²SCAN+rVV10 (79 atoms): 157 s on 16 vCPUs (AMD EPYC).", "HSE06+rVV10 single point in our DFT code, started from r²SCAN+rVV10's, with searches for lower electronic states, 2 runs (1 to 79 atoms): 12 to 44 s each on one H200.", "r²SCAN+rVV10 relaxation of the solid metal in our DFT code (1 atoms): 15 s on 8 vCPUs (AMD EPYC)."]}